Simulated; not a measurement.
{"formula": "BaAu2Te2", "space_group": "Pnma", "property": "refractive index and optical absorption", "method": {"name": "r²SCAN+rVV10 by independent particles, moved to HSE06's gap, without excitons, local fields, phonons or spin–orbit coupling", "program": "dft", "known_error": "In our tests on 54 crystals with direct gaps over 1.2 eV, it missed the refractive index measured below the gap by 3% on average, while Abbe numbers were about a quarter too high, and absorption near the edge was often only half the measured."}, "notes": ["If p, d or f levels of Au and Te form a band edge, spin–orbit coupling mixes them, which can shrink the spread between polarisations.", "The remaining notes are on the crystal's structure and ground state.", "Without spin–orbit coupling, a narrow gap in r²SCAN+rVV10 of a compound of Sb, Te, Hg or Tl can be too wide as well as too narrow.", "With spin–orbit coupling a gap in r²SCAN+rVV10 is usually too narrow, so it needn't be nearer the real one than the gap without."], "caution": "Some of these results are doubtful; see the notes after them.", "values": {"refractive_index_at_long_wavelengths": 3.58, "electronic_permittivity": 12.8, "refractive_index_at_589_nm": 4.15, "refractive_index_at_589_nm_by_polarisation": {"along a": 4.5, "along b": 3.55, "along c": 4.34}, "birefringence_at_long_wavelengths": 0.188, "birefringence_at_589_nm": 0.948, "abbe_number": null, "onset_of_direct_absorption_at_1_per_μm_eV": 0.92, "onset_above_band_gap_eV": 0.09, "onset_of_direct_absorption_at_10_per_μm_eV": 1.73, "direct_absorption_at_589_nm_per_μm": 17, "efficiency_of_an_ideal_solar_cell_0.5_μm_thick_by_direct_absorption_percent": 26.1}, "structure": {"cell": {"a": 10.638, "b": 4.634, "c": 11.696}, "sites": [["Ba", "4c", 0.2307, 0.25, 0.1831], ["Au", "4c", 0.4025, 0.25, 0.8722], ["Au", "4c", 0.4201, 0.25, 0.4817], ["Te", "4c", 0.0493, 0.25, 0.8152], ["Te", "4c", 0.1647, 0.25, 0.4793]], "relaxed_in": "r²SCAN+rVV10", "starting_structure": "a guess, made by putting other elements into another crystal's structure, and relaxing or resizing it with learned potentials"}, "ground_state": {"method": "r²SCAN+rVV10", "program": "dft", "energy_above_hull_meV_per_atom": 52, "magnetic_order": "none"}, "notes_on_the_results": {"notes": ["Every transition is moved up by 0.35 eV, which makes the least direct gap 0.84 eV, as in HSE06. That is also its band gap.", "The transition across r²SCAN+rVV10's least direct gap, at Γ, is allowed: its Kane energy 2|p|²/m is 1.53 eV, as a mean over polarisations (0.00 along a, 4.6 along b and 0.00 along c). Another strong transition lies only 0.10 eV higher, and isn't counted.", "Some polarisation reaches 1 per μm at 0.85 eV, and at 1.33 eV all of them do, a spread of 0.48 eV. By axis, it is first reached at 1.33 eV along a, 0.85 eV along b and 0.95 eV along c.", "Up to 8 eV, the mean ε₂, smoothed by 0.1 eV, has a peak of 16 at 2.7 eV.", "Light of 589 nm lies above the direct gap, so the index there is the real part of a complex one, which we haven't tested and which can change fast with the wavelength. The mean index rises by 0.2026 from 656 to 486 nm, for an Abbe number of 15.6, which doesn't count, since the crystal absorbs at or near those wavelengths.", "Sunlight (AM1.5G) offers 52.6 mA/cm² above the band gap of 0.84 eV, of which a film 500 nm thick on a mirror, with no reflection at its front, absorbs 51.3. With only the radiative loss of a perfect absorber with that gap, a film's efficiency would be 26.1%.", "Spin–orbit coupling, which is left out, narrows the least direct gap by 0.17 eV, and may move the onsets by as much.", "The onsets share the error of HSE06's gap. In our tests on 27 semiconductors to which it gave under 1 eV, HSE06 missed the measured gap by 0.2 eV on average.", "The remaining notes are on the crystal's structure and ground state.", "The ground state's band edges weren't searched for again with spin–orbit coupling, so its gap with that may be too wide."]}, "run_times": {"this_property": ["HSE06 single point (20 atoms, 32 k-points): 25 s on 32 vCPUs (Intel Xeon).", "r²SCAN+rVV10 single point with independent-particle optics (20 atoms, 72 k-points, 36-point k-mesh for the optics, 282 bands, k·p interpolation between the k-points): 33 s on 16 vCPUs (AMD EPYC).", "r²SCAN+rVV10 single point with independent-particle optics (20 atoms, 72 k-points, 1 k-point for the optics, 46 empty bands): 16 s on 16 vCPUs (AMD EPYC).", "Together these used 26 vCPU-minutes."]}}